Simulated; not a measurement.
{"formula": "Y(NH3)(BH4)3", "space_group": "Cmc2_1", "property": "electric field gradients and quadrupole couplings", "method": {"name": "r²SCAN+rVV10", "program": "dft", "known_error": "In our tests on 74 crystals, 83 quadrupole couplings of various elements lay typically 10% from the measured ones, and within 25% four times in five, though small ones can be far off."}, "notes": ["The gradients are for atoms at rest. Vzz is the tensor's principal value of largest size. A coupling is the size of eQVzz/h, for the isotope's tabulated quadrupole moment Q (Stone, IAEA, INDC(NDS)-0833, 2021). A site's number counts its element's sites in the structure's order.", "Our tests had no ²H, and no ¹⁴N in a molecule. Where water or a CH₃, NH₃ or NH₄ group turns, a measured coupling is an average, and can be far smaller.", "The remaining notes are on the crystal's structure and ground state.", "The gap in r²SCAN+rVV10 is typically 20 to 30% too narrow, by our tests."], "values": {"sites": {"N": {"Vzz_1e21_V_per_m2": -6.15, "asymmetry": 0.11, "isotope": "14N", "quadrupole_coupling_size_MHz": 3.04, "highest_NQR_line_MHz": 2.36}, "H1": {"Vzz_1e21_V_per_m2": 1.65, "asymmetry": 0.24, "isotope": "2H", "quadrupole_coupling_size_MHz": 0.114, "highest_NQR_line_MHz": 0.092}, "H2": {"Vzz_1e21_V_per_m2": 3.35, "asymmetry": 0.09, "isotope": "2H", "quadrupole_coupling_size_MHz": 0.231, "highest_NQR_line_MHz": 0.179}, "H3": {"Vzz_1e21_V_per_m2": 1.98, "asymmetry": 0.02, "isotope": "2H", "quadrupole_coupling_size_MHz": 0.137, "highest_NQR_line_MHz": 0.103}, "H4": {"Vzz_1e21_V_per_m2": 3.54, "asymmetry": 0.08, "isotope": "2H", "quadrupole_coupling_size_MHz": 0.245, "highest_NQR_line_MHz": 0.189}, "H5": {"Vzz_1e21_V_per_m2": 1.65, "asymmetry": 0.17, "isotope": "2H", "quadrupole_coupling_size_MHz": 0.114, "highest_NQR_line_MHz": 0.09}, "H6": {"Vzz_1e21_V_per_m2": 1.76, "asymmetry": 0.21, "isotope": "2H", "quadrupole_coupling_size_MHz": 0.122, "highest_NQR_line_MHz": 0.098}, "H7": {"Vzz_1e21_V_per_m2": 1.79, "asymmetry": 0.17, "isotope": "2H", "quadrupole_coupling_size_MHz": 0.124, "highest_NQR_line_MHz": 0.098}, "H8": {"Vzz_1e21_V_per_m2": 1.73, "asymmetry": 0.21, "isotope": "2H", "quadrupole_coupling_size_MHz": 0.12, "highest_NQR_line_MHz": 0.096}, "H9": {"Vzz_1e21_V_per_m2": 1.74, "asymmetry": 0.19, "isotope": "2H", "quadrupole_coupling_size_MHz": 0.12, "highest_NQR_line_MHz": 0.095}, "Y": {"Vzz_1e21_V_per_m2": -4.7, "asymmetry": 0.64}, "B1": {"Vzz_1e21_V_per_m2": -0.86, "asymmetry": 0.16, "Vzz_axis": "towards a neighbouring H", "isotope": "11B", "quadrupole_coupling_size_MHz": 0.845, "highest_NQR_line_MHz": 0.425}, "B2": {"Vzz_1e21_V_per_m2": 0.111, "asymmetry": 0.77, "Vzz_axis": "at 66° to the line to its nearest atom, an H", "isotope": "11B", "quadrupole_coupling_size_MHz": 0.109, "highest_NQR_line_MHz": 0.059}}}, "structure": {"cell": {"a": 7.768, "b": 7.661, "c": 11.564}, "sites": [["N", "4a", 0, 0.2343, -0.0099], ["H", "4a", 0, 0.0854, 0.3421], ["H", "4a", 0, 0.1031, 0.9744], ["H", "4a", 0, 0.1653, 0.5079], ["H", "8b", 0.1052, 0.283, 0.9486], ["H", "8b", 0.1272, 0.2993, 0.3842], ["H", "8b", 0.1276, 0.0266, 0.1714], ["H", "8b", 0.1488, 0.4858, 0.5927], ["H", "8b", 0.1642, 0.4769, 0.7688], ["H", "8b", 0.2065, 0.2673, 0.674], ["Y", "4a", 0, 0.2939, 0.1988], ["B", "4a", 0, 0.21, 0.4087], ["B", "8b", 0.2231, 0.4259, 0.6766]], "relaxed_in": "r²SCAN+rVV10", "starting_structure": "a calculated one from the Materials Project"}, "ground_state": {"method": "r²SCAN+rVV10", "program": "dft", "energy_above_hull_meV_per_atom": 8, "magnetic_order": "none"}, "notes_on_the_results": {"notes": ["By Löwdin's projections, B1's p orbital along the axis of Vzz holds 1.04 electrons, and the two across it 0.87 each on average; B2's p orbital along the axis of Vzz holds 0.92 electrons, and the two across it 0.91 each on average. These counts move charge from anions to cations, so they compare only between sites with like neighbours, and to about 0.03 electron. In our tests an imbalance of under 0.2 electron followed the gradient poorly."]}, "run_times": {"this_property": ["r²SCAN+rVV10 single point with electric field gradients (40 atoms, 144 k-points): 7 s on 16 vCPUs (AMD EPYC).", "r²SCAN+rVV10 single point (40 atoms, 144 k-points): 19 s on 16 vCPUs (AMD EPYC).", "Together these used 6.9 vCPU-minutes."]}}